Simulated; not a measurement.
{"formula": "CeHf3O8", "space_group": "P1", "property": "vacancy", "of": {"defect": "Ce vacancy", "charge": 0}, "method": {"name": "r²SCAN supercell, relaxed in a fixed cell", "program": "dft", "known_error": "In 25 pure metals the vacancy's energy was 0.3 eV from the measured one on average and up to 1.1 eV off, and five vacancies other than O's in compounds with a gap were 0.2 to 1.1 eV too low; no alloy or metallic compound was checked, and of magnetic compounds only two oxides, whose O vacancies were 0.3 and 0.9 eV too high."}, "notes": ["It is in a supercell of 96 atoms that repeats every 10.6 Å.", "Without a U, a semilocal functional misjudges the 4f shell of Ce. So a vacancy that changes the number of 4f electrons may be 1 eV or more off, and in an oxide one that adds to them is probably too cheap.", "In the compound the chemical potential of Ce is at most its element's, and wherever it is lower, the vacancy costs less by as much.", "Only the neutral defect was calculated, though in a crystal with a gap a charged one may cost less.", "The values leave out spin–orbit coupling.", "The remaining notes are on the crystal's structure and ground state.", "The gap in r²SCAN is typically 20 to 30% too narrow, by our tests.", "With spin–orbit coupling a gap in r²SCAN is usually too narrow, so it needn't be nearer the real one than the gap without."], "caution": "Some of these results are doubtful; see the notes after them.", "structure": {"cell": {"a": 5.154, "b": 5.175, "c": 5.311, "alpha": 91.42, "beta": 90.39, "gamma": 91.58}, "sites": [["Ce", "1a", 0, 0, 0], ["Hf", "1a", 0.0246, 0.5139, 0.4563], ["Hf", "1a", 0.4815, 0.5132, 0.9538], ["Hf", "1a", 0.4838, 0.0194, 0.513], ["O", "1a", 0.2192, 0.2694, 0.705], ["O", "1a", 0.244, 0.7559, 0.74], ["O", "1a", 0.2951, 0.7592, 0.2535], ["O", "1a", 0.2996, 0.2706, 0.2233], ["O", "1a", 0.6626, 0.1782, 0.8456], ["O", "1a", 0.7218, 0.6904, 0.6495], ["O", "1a", 0.8116, 0.6293, 0.1434], ["O", "1a", 0.8166, 0.1615, 0.365]], "relaxed_in": "r²SCAN", "starting_structure": "an ordered model of a disordered alloy, made by putting other elements into a structure from the Materials Project or the Crystallography Open Database and relaxing it with the learned potential PET-OMat"}, "values": {"formation_energy_with_its_atom_put_in_its_element_eV": 15.05, "element_as": "fcc Ce (space group Fm-3m)", "change_of_net_moment_muB": 0.0}, "ground_state": {"method": "r²SCAN", "program": "dft", "energy_above_hull_meV_per_atom": 56, "magnetic_order": "none"}, "notes_on_the_results": {"notes": ["With no atom moved, it would take 19.18 eV in a run without spin, and perhaps far less with spin.", "Relaxing moves the nearest atoms: 7 O by between 1.49 Å inwards and 0.32 Å outwards. That counts only the distance from the site, and the whole move is up to 2.40 Å. The distances that shorten by 0.4 Å or more, to under 3.6 Å, are 1 Hf–O from 3.29 to 2.54 Å, 1 O–O from 3.85 to 1.43 Å, 1 O–O from 2.66 to 1.45 Å, 1 Hf–O from 4.66 to 3.09 Å, 1 Hf–O from 4.65 to 3.31 Å, 1 Hf–O from 5.73 to 3.48 Å and 6 more, which may include new bonds. One further O atom moves by 0.6 Å.", "The crystal's gap in r²SCAN is 2.20 eV, and the vacancy leaves 2.0 electrons in it, about 0.7 eV above the valence band. Further filled levels lie up to about 0.1 eV above the valence band.", "A learned potential (PET-OMat) gave DFT its first guess. It also pushed the atoms around this vacancy to look for other minima, and the lowest that it reached in that way led DFT to a higher form. Six further starting structures for DFT had a new bond or two between the vacancy's anions. One of those gave the lowest form. Also relaxed: the same site from a pushed guess, 0.71 eV higher (its largest move is O's 1.44 Å and its shortest new contact is O–O at 1.42 Å); the same site from a starting structure with bonded anions, 0.90 eV higher (its largest move is O's 1.92 Å, its shortest new contact is O–O at 1.44 Å and its highest filled level lies about 0.6 eV above the valence band); the same site from a starting structure with bonded anions, 1.25 eV higher (its largest move is O's 1.09 Å and its shortest new contact is O–O at 1.34 Å); the same site from the undistorted crystal, 1.59 eV higher; the same site from a starting structure with bonded anions, 1.83 eV higher; the same site from a starting structure with bonded anions, 2.29 eV higher; the same site from a starting structure with bonded anions, 2.48 eV higher."]}, "run_times": {"this_property": ["The learned potential PET-OMat, relaxations of a supercell with a vacancy (95 atoms, 1 defect position): 73 s on 16 vCPUs (Intel Xeon).", "r²SCAN relaxation in a fixed cell, 12 runs (8 k-points): from 13 min (96 atoms, 6 steps) to 86 min (95 atoms, spin-polarised, 20 steps) on 16 vCPUs (AMD EPYC), summing to 9.6 h.", "r²SCAN relaxation in a fixed cell (95 atoms, 8 k-points, 11 steps): 65 s on one H100 GPU.", "r²SCAN single point (95 atoms, 8 k-points, spin-polarised): 17 s on one H100 GPU.", "r²SCAN single point, 17 runs (95 atoms): from 5.8 min to 14 min (both of those: 8 k-points, spin-polarised) on 16 vCPUs, summing to 2.5 h.", "r²SCAN single point, 3 runs: from 13 s (12 atoms, 64 k-points) to 31 min (95 atoms, 8 k-points) on 4 vCPUs, summing to 32 min.", "Together these used 196 vCPU-hours and 83 s of an H100.", "Its runs, timed or not, include those on the perfect crystal, but not any shared ones behind its element's energy."]}}